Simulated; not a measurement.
{"formula": "La4N2S3", "space_group": "Pnnm", "property": "dielectric response", "method": {"name": "r²SCAN perturbation theory, at 0 K", "program": "dft", "known_error": "In our tests against measurements, in r²SCAN, electronic permittivities of main-group and closed-shell compounds were typically 4% too high (65 crystals), and static ones under 20 were 4% off (85, mostly measured at room temperature)."}, "notes": ["In our tests on crystals that have gaps under 1.5 eV and no Pb or Bi, the electronic permittivity was up to 40% off.", "The indices and the reflectance, at normal incidence, hold well below the gap and above the vibrations, and the polarisability is by Clausius and Mossotti's relation. A single permittivity is a mean over directions, and the single index and the reflectance follow from the mean electronic permittivity. The principal indices are listed lowest first, and the birefringence is their spread.", "Tensors have x along a and y in the plane of a and b, and a Born tensor is that of the atom at its site's listed position, with a row for each direction of the field. An element's sites are numbered in the structure's order.", "The listed frequencies are harmonic, at Γ and transverse, with each degenerate set given once. Stability away from Γ wasn't calculated.", "The remaining notes are on the crystal's structure and ground state.", "The gap in r²SCAN is typically 20 to 30% too narrow, by our tests."], "caution": "Some of these results are doubtful; see the notes after them.", "values": {"static_permittivity": 19.3, "electronic_permittivity": 6.32, "ionic_permittivity": 13.0, "refractive_index": 2.51, "principal_refractive_indices": [2.486, 2.516, 2.542], "birefringence": 0.056, "reflectance_below_the_gap": 0.186, "electronic_polarisability_Å3_per_formula_unit": 32.8, "static_permittivity_tensor": [[18.3, 0, 0], [0, 16.9, 0], [0, 0, 22.7]], "electronic_permittivity_tensor": [[6.18, 0, 0], [0, 6.46, 0], [0, 0, 6.33]], "born_charges_e": [{"site": "La1", "mean": 3.61, "tensor": [[3.9, 0.37, 0], [0.47, 4.08, 0], [0, 0, 2.84]]}, {"site": "La2", "mean": 4.06, "tensor": [[3.39, -0.01, 0], [0.05, 3.85, 0], [0, 0, 4.94]]}, {"site": "N", "mean": -3.85, "tensor": [[-3.6, -0.1, 0], [-0.24, -3.76, 0], [0, 0, -4.2]]}, {"site": "S1", "mean": -2.47, "tensor": [[-3.03, 0.04, 0], [0.27, -2.22, 0], [0, 0, -2.16]]}, {"site": "S2", "mean": -2.58, "tensor": [[-2.18, -0.22, 0], [-0.24, -3.06, 0], [0, 0, -2.5]]}], "infrared_active_frequencies_cm-1": [37, 88, 103, 113, 115, 117, 158, 158, 178, 198, 204, 208, 214, 215, 249, 253, 254, 284, 416, 446, 475, 513], "permittivity_that_each_adds": [0.01, 0.09, 1.83, 1.85, 0.02, 0.08, 0.07, 0.12, 0.0, 0.84, 0.69, 0.9, 0.0, 1.59, 0.5, 0.27, 0.62, 2.22, 0.6, 0.55, 0.07, 0.04], "other_optical_frequencies_cm-1": [56, 64, 68, 80, 82, 98, 105, 108, 111, 121, 121, 141, 160, 161, 198, 198, 201, 211, 216, 233, 249, 250, 258, 284, 295, 379, 380, 500, 514], "highest_polar_longitudinal_frequency_cm-1": 535}, "structure": {"cell": {"a": 6.719, "b": 15.664, "c": 4.087}, "sites": [["La", "4g", 0.2197, 0.4349, 0], ["La", "4g", 0.2713, 0.1555, 0], ["N", "4g", 0.1271, 0.5831, 0], ["S", "2a", 0, 0, 0], ["S", "4g", 0.2892, 0.7985, 0]], "relaxed_in": "r²SCAN", "starting_structure": "a calculated one from the Materials Project"}, "ground_state": {"method": "r²SCAN", "program": "dft", "energy_above_hull_meV_per_atom": 0, "magnetic_order": "none"}, "notes_on_the_results": {"notes": ["The k-mesh may be coarse for the vibrations. It wasn't refined further, since a small error in their forces would change the static permittivity by under 4%.", "Of the 13.0 that the ions add to the mean permittivity, 2.22 comes from the vibration at 284 cm⁻¹ (kinetic energy 95% N), 1.85 from that at 113 cm⁻¹ (54% S and 44% La) and 1.83 from that at 103 cm⁻¹ (95% La). The polar vibrations' mean frequency, weighted by what each adds and taken over inverse squares, is 164 cm⁻¹.", "The lowest optical vibration's kinetic energy is 89% La, and the highest one's 97% N.", "The structure's symmetry forbids piezoelectricity."]}, "run_times": {"this_property": ["r²SCAN DFPT Γ-point phonons, permittivity and Born charges with their ground state (18 atoms, 32 k-points, 32-point k-mesh for the density and further k-points of its own for the field's response): 89 s on 16 vCPUs (AMD EPYC)."]}}